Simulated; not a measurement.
{"formula": "Er2MgSe4", "space_group": "Fd-3m", "property": "band gap", "method": {"name": "HSE06, without phonons or spin–orbit coupling", "program": "our DFT code", "known_error": "In our tests on six semiconductors with 4f electrons in the core, HSE06's gap was narrower than the measured one, mostly an edge of absorption, by 0.35 eV on average and by up to 0.6."}, "notes": ["Real 4f levels can lie within the gap, and absorb light below it.", "The remaining notes are on the crystal's structure and ground state.", "Er is calculated as trivalent, with its 4f electrons held in the core, so their moment and levels are left out. Its PAW file is pslibrary's, regenerated with an added f projector that was set by agreement with VASP."], "caution": "The crystal's structure or ground state is in some doubt; see the notes after the results.", "structure": {"origin_choice": 2, "cell": {"a": 11.488}, "sites": [["Er", "16c", 0, 0, 0], ["Mg", "8b", 0.375, 0.375, 0.375], ["Se", "32e", 0.2452, 0.2452, 0.2452]], "relaxed_in": "r²SCAN+rVV10", "starting_structure": "a calculated one from the Materials Project"}, "values": {"band_gap_eV": 2.18, "gap_type": "direct", "valence_top_at": "Γ", "conduction_bottom_at": "Γ", "least_direct_gap_eV": 2.18}, "ground_state": {"method": "r²SCAN+rVV10", "program": "our DFT code", "energy_above_hull_meV_per_atom": 4, "band_gap_eV": 1.8, "magnetic_order_without_4f_moments": "none"}, "notes_on_the_results": {"notes": ["The remaining notes are on the crystal's structure and ground state.", "Learned potentials relaxed some other structures of this formula and put them higher, and DFT didn't calculate them, so one may still be lower."]}, "run_times": {"this_property": ["Our DFT code, HSE06 single point with band energies (14 atoms, 3×3×3 k-mesh, bands at 2 k-points): 34 s on 16 vCPUs (AMD EPYC 9R45)."]}}